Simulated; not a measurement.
{"formula": "Tl2HfSe3", "space_group": "P2_1/m", "property": "point defect", "of": {"defect": "V on Hf's site"}, "method": {"name": "HSE06 supercell at one k-point, with the atoms held where r²SCAN+rVV10 left them after a search in PBEsol, and corrected for its size", "program": "VASP 6.6.1, with our DFT code for the band gap and the permittivities, our DFT code for the step to the valence-band top, and pydefect 0.10.1 for the correction", "known_error": "Twelve levels of V to Ni in five semiconductors, none an oxide or halide, lay 0.2 eV too near the valence band on average and up to 0.75. Any check of this hybrid's levels against measurement, here or in the notes, used r²SCAN's step from the supercell's highest filled level to the valence-band top. None was repeated with the hybrid's own step, which is used here. That step is calculated in our DFT code, and is taken to be the same in VASP."}, "notes": ["Charges from +1 to −3 were calculated, in a supercell of 48 atoms whose images lie 11.3 Å apart. There, at one mean-value k-point, away from Γ, VASP relaxed 28 defect structures with PBEsol, and then, with r²SCAN+rVV10, the best at each charge that the defect held. A relaxation stops, often at its first step in the second functional, once it is predicted to gain under 4 meV more in the first or 8 meV in the second, and that gain is counted. One that runs out of steps may have up to 50 meV left. The size correction (after Kumagai and Oba) uses a static permittivity of 21 to 29 by axis.", "Where V has a partly filled d or f shell, its levels are less sure, since its structures and spins come from semilocal functionals, and a hybrid too can misplace such a shell.", "Only the nearest neighbours are listed, so longer bonds may be left out.", "The remaining notes are on the crystal's structure and ground state.", "Without spin–orbit coupling, a narrow gap in r²SCAN+rVV10 of a compound of Sb, Te, Hg or Tl can be too wide as well as too narrow.", "With spin–orbit coupling a gap in r²SCAN+rVV10 is usually too narrow, so it needn't be nearer the real one than the gap without."], "caution": "Some of these results are doubtful; see the notes after them.", "structure": {"cell": {"a": 8.146, "b": 3.882, "c": 10.623, "beta": 97.39}, "sites": [["Tl", "2e", 0.0639, 0.25, 0.1587], ["Tl", "2e", 0.7504, 0.25, 0.5038], ["Hf", "2e", 0.4101, 0.25, 0.8345], ["Se", "2e", 0.1307, 0.25, 0.69], ["Se", "2e", 0.4526, 0.25, 0.2891], ["Se", "2e", 0.6913, 0.25, 0.0139]], "relaxed_in": "r²SCAN+rVV10", "starting_structure": "a measured one from the Crystallography Open Database"}, "values": {"host_band_gap_eV": 1.02, "stable_charges": [0, -1, -2], "further_charges_may_be_stable": true, "transition_levels": [{"charges": "0/-1", "above_valence_band_eV": null, "below_conduction_band_eV": null}, {"charges": "-1/-2", "above_valence_band_eV": 0.37, "below_conduction_band_eV": 0.66}]}, "ground_state": {"method": "r²SCAN+rVV10", "program": "our DFT code", "energy_above_hull_meV_per_atom": 0, "magnetic_order": "none"}, "notes_on_the_results": {"notes": ["VASP then ran HSE06 on four of the defect's structures and on the perfect cell, with the atoms held. Those are the states that were stable in r²SCAN or might become so, with any other spin that lay lowest in PBEsol but that neither of the two could hold, and the hybrid hasn't tested any other charge. The valence-band top is the perfect cell's highest level, moved by HSE06's own step from its k-point to the true top, and the gap of 1.0 eV is HSE06's by our DFT code. These values leave out spin–orbit coupling, which narrows the ground state's gap by 0.13 eV. The step from the perfect cell's highest filled level to the valence-band top is 0.38 eV, by two HSE06 runs in our DFT code on r²SCAN+rVV10's structures: the perfect supercell at its one k-point, and the crystal's own cell on a k-mesh. Having only one k-point shifts that level, usually downwards through the exact exchange, and counting the step from it cancels that error.", "As the Fermi level rises through the gap, the defect's charge goes from 0 to −1, then −2. (0/−1) isn't settled: at a charge of 0, a further hole may well be held like the one before it, but this method can't show by how much. (−1/−2) lies 0.37 eV above the valence-band top and 0.66 eV below the conduction-band bottom. It isn't known whether the defect can turn positive.", "Counting from the valence-band top, the study from r²SCAN+rVV10's energies, in the same gap, has (0/−1) not settled; (−1/−2) at 0.43 eV.", "At a charge of −1, with two unpaired electrons and 91% of the atoms' spin on one V, it has 6 Se at 2.52 to 2.70 Å, where Hf had 6 Se at 2.58 to 2.78 Å. At a charge of −2, with three unpaired electrons and 95% of the atoms' spin on one V, it has 6 Se at 2.70 to 2.75 Å, where Hf had 6 Se at 2.58 to 2.78 Å.", "In HSE06 some of the charge is in a band at a charge of −3, so that state is left out.", "These further numbers aren't settled. By HSE06's own states, at 0, −1, −2 and −3, (0/−1) lies 0.24 eV inside the valence band. The energy of so spread a hole depends on the cell. At its one k-point, the perfect crystal's highest filled level lies 0.38 eV below the valence-band top, and the hole gains up to 0.10 eV by exchange with itself."]}, "run_times": {"this_property": ["Our DFT code, r²SCAN single point, 2 runs (12 atoms): 16 s (30 k-points) and 35 s (120 k-points) on 4 vCPUs (AMD EPYC).", "Our DFT code, r²SCAN single point with band energies (12 atoms, 72 k-points, bands at 137 k-points): 18 s on 16 vCPUs (AMD EPYC).", "Our DFT code, r²SCAN single point with band energies (12 atoms, 72 k-points, bands at 28 k-points): 30 s on 4 vCPUs (AMD EPYC).", "Our DFT code, HSE06 single point with band energies (12 atoms, 48 k-points, bands at 1 k-point): 3.3 min on 16 vCPUs (AMD EPYC).", "Our DFT code, r²SCAN single point with band energies (12 atoms, 70 k-points, bands at 4 k-points): 19 s on 4 vCPUs (AMD EPYC).", "Our DFT code, r²SCAN DFPT Γ-point phonons, permittivity and Born charges with their ground state (12 atoms, 72 k-points, 270-point k-mesh for the density and further k-points of its own for the field's response): 11 s on one H100 GPU.", "pydefect, finite-size charge corrections, 32 runs: 1 to 3 s each on 4 vCPUs (AMD EPYC), summing to 70 s.", "Our DFT code, HSE06 single point of the perfect supercell for the step to the valence-band top (48 atoms, 1 k-point): 13 s on 16 vCPUs (Intel Xeon).", "Our DFT code, HSE06 single point with band edges for the step to the valence-band top (12 atoms, 63 k-points): 18 s on 16 vCPUs (Intel Xeon).", "Its runs, timed or not, include those on the perfect crystal, and the semilocal search for the defect's structures."]}}